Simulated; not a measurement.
{"formula": "Ni3S2", "space_group": "R32", "property": "sound speeds, the Debye temperature, and rough estimates of the thermal conductivity", "method": {"name": "Christoffel's equation for sound, starting from the crystal as relaxed in r²SCAN+D4", "program": "dft", "run_in": "r²SCAN+D4", "by_quantity": ["Debye temperature, longitudinal speed of sound, transverse speed of sound: r²SCAN+D4, from the elastic constants"], "in_general": "The elastic constants, from strained cells in the ground state's own method, give the speeds and the Debye temperature. Cahill's model gives the conductivity of a glass, and Slack's formula a rough one for the crystal, with no scattering calculated and the anharmonicity guessed from Poisson's ratio. In our test on 51 measured crystals, with r²SCAN's elastic constants, Slack's was typically off by a factor of 2.6, either way. The ground state's own program gives the stresses. Our own scripts fit the elastic constants to them, and apply the published formulas."}, "values": {"longitudinal_sound_speed_of_a_polycrystal_in_km/s": 6.06, "shear_sound_speed_of_a_polycrystal_in_km/s": 3.2, "Debye_mean_of_the_sound_speeds_in_km/s": 3.57, "highest_sound_speed_in_any_direction_in_km/s": 6.25, "lowest_sound_speed_in_any_direction_in_km/s": 2.95, "acoustic_impedance_of_a_polycrystal_in_MRayl": 37.2, "Debye_temperature_from_the_elastic_constants_in_K": 451, "least_lattice_thermal_conductivity_at_300_K_by_Cahill's_model_in_W/(m_K)": 1.07, "lattice_thermal_conductivity_at_300_K_by_Slack's_formula_in_W/(m_K)": null}, "structure": {"cell": {"a": 5.658, "c": 7.038}, "sites": [["Ni", "9d", 0.7446, 0, 0], ["S", "6c", 0, 0, 0.2461]], "relaxed_in": "r²SCAN+D4", "starting_structure": "a measured one from the Crystallography Open Database"}, "notes_on_the_results": {"notes": ["Sound, from the elastic constants by the DFT code's r²SCAN+D4: in a polycrystal 6.06 km/s lengthwise and 3.20 in shear, from a bulk modulus of 142 GPa, a shear modulus of 62.8 GPa and a density of 6.13 g/cm³. Its acoustic impedance is 37.2 MRayl.", "The three waves' speeds in km/s are 6.23, 3.20 and 2.95 along a; 6.19, 3.12 and 3.12 along c. Over all directions they range from 2.95 to 6.25.", "Debye temperature: 451 K, from a mean speed of 3.57 km/s, which is over the single crystal's directions and weights the slowest waves most.", "Cahill's model gives 1.07 W/(m K) at 300 K for the conductivity that its lattice would have as a glass, which is roughly the least that it could have.", "In r²SCAN+D4 it is a metal, whose electrons carry and scatter heat, so Slack's estimate is left out.", "A scan of these strained cells with the program dftd4 found no sharp step in D4."]}, "run_times": {"this_calculation": ["r²SCAN+D4 relaxation in a fixed cell for the elastic constants, 5 runs (5 atoms, 17×17×17 k-mesh): from 36 s (3 steps) to 3.6 min (4 steps) on 16 vCPUs, summing to 11 min.", "dftd4, D4 dispersion coefficients under strain (5 atoms): 1 s on 4 vCPUs (AMD EPYC).", "Together these used 2.9 vCPU-hours."]}}